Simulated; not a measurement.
{"formula": "Zr4CNS2", "space_group": "P-3m1", "property": "relaxed structure and formation energy", "method": {"name": "r²SCAN", "program": "dft", "known_error": "On compounds other than oxides and halides in our tests, it missed measured formation enthalpies by 0.06 eV per atom and volumes by 1.6% on average. Its competing phases and elements may have used any of our builds. Put on one zero, their energies agreed within 0.13 meV per atom in nine of ten, but about one magnetic run in fifty ended in another state."}, "notes": ["A learned potential took the relaxation's first steps, and DFT finished it. No distortion of lower symmetry was looked for, except any that an order of spins or orbitals brings, so the crystal may be unstable against one.", "The hull is built from a list of measured and predicted phases of these elements, in the same method. Most of those were relaxed by a learned potential and then loosely by DFT, which in a few left the potential's cell as it was.", "In our tests the cohesive energies of 22 transition metals missed by 0.4 eV per atom on average, and a compound carries its elements' errors in proportion.", "The states at the Fermi level are averaged over about 0.1 eV.", "A label such as Zr1 counts that element's sites, in the structure's order.", "Our list of phases has no other structure of this formula, so none was compared."], "structure": {"cell": {"a": 3.42, "c": 12.049}, "sites": [["Zr", "2d", "1/3", "2/3", 0.1013], ["Zr", "2d", "1/3", "2/3", 0.4037], ["C", "1a", 0, 0, 0], ["N", "1b", 0, 0, 0.5], ["S", "2d", "1/3", "2/3", 0.7456]], "relaxed_in": "r²SCAN", "before_relaxation": {"source": "a calculated one from the Open Quantum Materials Database", "space_group": "P-3m1", "cell": {"a": 3.42, "c": 12.121}, "sites": [["Zr", "2d", "1/3", "2/3", 0.1014], ["Zr", "2d", "1/3", "2/3", 0.4025], ["C", "1a", 0, 0, 0], ["N", "1b", 0, 0, 0.5], ["S", "2d", "1/3", "2/3", 0.7463]]}}, "values": {"formation_energy_eV_per_atom": -1.687, "energy_above_hull_meV_per_atom": 42, "cohesive_energy_eV_per_atom": 6.82, "band_gap_eV": 0.0, "states_at_fermi_level_per_eV_per_atom": 0.37, "unenhanced_sommerfeld_coefficient_mJ_per_K2_per_mol_of_atoms": 0.87, "density_g_per_cm3": 6.19, "volume_Å3_per_atom": 15.25, "magnetic_order": "none", "dimensions_of_bonding": 3, "is_polar": false, "nearest_neighbours_Å": {"Zr–N": 2.29, "Zr–C": 2.32, "Zr–S": 2.67}, "neighbours": {"Zr1": "3 C at 2.32 Å, 3 S at 2.70 Å and 10 Zr (3 at 3.14, 6 at 3.42 and 1 at 3.64 Å) [ZrC₃S₃ octahedron, angles 79 to 95°]", "Zr2": "3 N at 2.29 Å, 3 S at 2.67 Å and 10 Zr (3 at 3.05, 6 at 3.42 and 1 at 3.64 Å) [ZrN₃S₃ octahedron, angles 80 to 97°]", "C": "6 Zr at 2.32 Å", "N": "6 Zr at 2.29 Å", "S": "6 Zr (3 at 2.67 and 3 at 2.70 Å)"}, "lowest_mixture_of_other_formulas": [{"formula": "Zr2CS", "space_group": "P6_3/mmc", "share_of_atoms": 0.5, "formation_energy_eV_per_atom": -1.552, "structure_is_from": "the Materials Project"}, {"formula": "ZrN", "space_group": "P6_3/mmc", "share_of_atoms": 0.25, "formation_energy_eV_per_atom": -1.953, "structure_is_from": "our own calculations"}, {"formula": "ZrS", "space_group": "P-6m2", "share_of_atoms": 0.25, "formation_energy_eV_per_atom": -1.859, "structure_is_by_analogy": true}], "energy_above_that_mixture_meV_per_atom": 42}, "notes_on_the_results": {"notes": ["Through its 3 C and 3 S, Zr1 shares a face with 1 Zr, edges with 9 Zr, and corners with 9 Zr (Zr–C/S–Zr 137 to 180°). Through its 3 N and 3 S, Zr2 shares a face with 1 Zr, edges with 9 Zr, and corners with 9 Zr (Zr–N/S–Zr 137 to 180°).", "The formation energy is relative to ω-Zr (lower in r²SCAN than its usual form), graphite, N₂ molecules and orthorhombic S₈.", "The ZrN in the mixture lies 16 meV per atom below a measured form, which is in space group Fm-3m (COD 1538058).", "No lower state came from starting with parallel spins."]}, "run_times": {"relaxation_and_ground_state": ["The learned potential PET-MAD, first guess at the structure, which DFT may not use (8 atoms): 18 s on 4 vCPUs (AMD EPYC).", "r²SCAN single point, 5 runs (8 atoms): from 6 s (300 k-points, light settings) to 13 s (900 k-points) on 4 vCPUs (AMD EPYC), summing to 45 s.", "r²SCAN relaxation, 2 runs (8 atoms): 6 s (363 k-points, 6 steps) and 10 s (900 k-points, 5 steps) on 16 vCPUs (AMD EPYC).", "r²SCAN single point with band energies (8 atoms, 450 k-points, bands at 246 k-points): 8 s on 16 vCPUs (AMD EPYC).", "Together these used 11 vCPU-minutes."]}}